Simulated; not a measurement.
{"formula": "NdYbSe3", "space_group": "Cmcm", "property": "Bader charges", "method": {"name": "r²SCAN+rVV10, with Bader's analysis of the density", "program": "our DFT code", "known_error": "In our tests on ten compounds of lanthanides with 4f in the core, our DFT code's charge on the lanthanide was 0.03 to 0.08 e higher than VASP's, and no other element's differed by more."}, "notes": ["A Bader charge is not an oxidation state: in a salt it's usually smaller, and in an alloy it also counts how the atoms share the space.", "Our own script averages the atoms' charges, and gives any maximum of the density on a bond between two like atoms of a non-metal or metalloid to those atoms.", "The values leave out spin–orbit coupling.", "The remaining notes are on the crystal's structure and ground state.", "Nd is calculated as trivalent, with its 4f electrons held in the core, so their moment and levels are left out. Its PAW file is pslibrary's, regenerated with an added f projector that was set by agreement with VASP.", "r²SCAN binds trivalent Yb too weakly, by about 0.6 eV for each Yb atom beyond its usual error, and divalent YbCl₂ by 0.4, in our tests against measurement. It also puts Yb's filled 4f levels too high, which narrows the gap of a compound of divalent Yb or closes it.", "r²SCAN+rVV10 can give a metal moments that are too large, or that the real one lacks, and can choose the wrong order."], "caution": "Some of these results are doubtful; see the notes after them.", "values": {"mean_charges_e": null}, "structure": {"cell": {"a": 4.029, "b": 13.077, "c": 9.916}, "sites": [["Nd", "4c", 0, 0.2517, 0.25], ["Yb", "4a", 0, 0, 0], ["Se", "4c", 0, 0.9129, 0.25], ["Se", "8f", 0, 0.355, 0.5657]], "relaxed_in": "r²SCAN+rVV10", "starting_structure": "a measured one from the Crystallography Open Database"}, "ground_state": {"method": "r²SCAN+rVV10", "program": "our DFT code", "energy_above_hull_meV_per_atom": 35, "magnetic_order_without_the_4f_moments_of_Nd": "antiferromagnetic"}, "notes_on_the_results": {"notes": ["A run for this analysis departs from the ground state's: a moment differs by 1.27 μB. So one of the two isn't converged, or they are in different states. For that reason its figures, which follow, don't count as the crystal's values.", "Bader charges, in e, as each element's mean: Nd +1.88, Yb +1.74 and Se −1.21.", "The atoms' regions have mean volumes, in Å³, of: Nd 19.7, Yb 15.1 and Se 31.9.", "The remaining notes are on the crystal's structure and ground state.", "Two compounds that might be among its lowest competing phases, NdYb₃Se₆ (structure by analogy, space group P2_1/m, with 20 atoms in its primitive cell) and Nd₄Yb₁₁Se₂₂ (structure by analogy, space group C2/m, with 37 atoms in its primitive cell), went uncalculated, so the energy above the hull may be too low.", "With an open 4f shell on Yb, the crystal may really have a gap: in our tests r²SCAN left none in NaYbS₂, to which HSE06 gave 2.2 eV."]}, "run_times": {"this_property": ["Our DFT code, r²SCAN+rVV10 single point with Bader charges (20 atoms, 200 k-points, spin-polarised): 5.7 min on 16 vCPUs (AMD EPYC)."]}}